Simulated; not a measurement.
{"formula": "AcURu2", "space_group": "R-3m", "property": "Bader charges", "method": {"name": "r²SCAN, with Bader's analysis of the density", "program": "our DFT code", "known_error": "In our tests on over 100 crystals, our DFT code's and VASP's mean charges of an element differed by 0.01 e in the median, and by about 0.3 e at most, in perchlorates, where our DFT code's match a calculation with all the electrons."}, "notes": ["A Bader charge is not an oxidation state: in a salt it's usually smaller, and in an alloy it also counts how the atoms share the space.", "Our own script averages the atoms' charges, and gives any maximum of the density on a bond between two like atoms of a non-metal or metalloid to those atoms.", "Electrons between the atoms, as in an electride, count as an atom's unless the density has a maximum there.", "The values leave out spin–orbit coupling.", "The remaining notes are on the crystal's structure and ground state.", "A partly filled 5f shell has several states in r²SCAN, and a calculation can end in one that is up to 0.1 eV per atom above the lowest, with another gap and another ranking of the magnetic orders. In our tests, r²SCAN's volumes for metals with moments on uranium ran from 4% too small to 7% too large.", "DFT can miss strong correlation in the 5f bands of uranium, so the real states at the Fermi level may be quite different.", "r²SCAN can give a metal moments that are too large, or that the real one lacks, and can choose the wrong order."], "caution": "The crystal's structure or ground state is in some doubt; see the notes after the results.", "values": {"mean_charges_e": {"Ac": 1.51, "U": 0.69, "Ru": -1.1}, "mean_basin_volumes_Å3": {"Ac": 28.4, "U": 22.5, "Ru": 23.5}}, "structure": {"cell": {"a": 4.377, "c": 17.699}, "sites": [["Ac", "3a", 0, 0, 0], ["U", "3b", 0, 0, 0.5], ["Ru", "6c", 0, 0, 0.2]], "relaxed_in": "r²SCAN", "starting_structure": "a calculated one from the Alexandria database"}, "ground_state": {"method": "r²SCAN", "program": "our DFT code", "energy_above_hull_meV_per_atom": 0, "magnetic_order": "ferromagnetic"}, "notes_on_the_results": {"notes": ["The remaining notes are on the crystal's structure and ground state.", "The ground state's moments on uranium are the spins alone, without the orbital moments that spin–orbit coupling brings. The real moments on uranium, and their order, may be quite different, and in many such metals they vanish.", "Spin–orbit coupling takes the ground state's density of states at the Fermi level from 0.64 to 0.88 per eV per atom. So large a change may come from a sharp peak, and is then unreliable."]}, "run_times": {"this_property": ["Our DFT code, r²SCAN single point with Bader charges (4 atoms, 2,704 k-points, spin-polarised): 29 s on 16 vCPUs (AMD EPYC)."]}}